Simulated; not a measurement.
{"formula": "La6MgFe2", "space_group": "Immm", "property": "magnetic ground state among collinear orders", "method": {"name": "r²SCAN", "program": "dft", "known_error": "On metals of V to Ni other than oxides and halides in our tests, it told rightly whether a magnet has a net moment or is an antiferromagnet in 82 of 96, made strong magnets' net moments 14% too large on average, and gave moments to 13 of 22 that have no magnetic order. Its competing phases and elements may have used any of our builds. Put on one zero, their energies agreed within 0.13 meV per atom in nine of ten, but about one magnetic run in fifty ended in another state."}, "notes": ["The moments are spins alone, and a site's is that within a sphere whose radius is about 0.4 of its atom's shortest bond.", "A label such as La2 counts that element's sites, in the structure's order.", "The polarisation is averaged over about 0.1 eV.", "Moments that are too large can reverse the polarisation's sign, as they do in iron.", "r²SCAN puts the magnetic metals Cr, Fe and Co too low in energy beside many of their compounds, so one that has been made can seem unstable, most of all where that element is among its competing phases.", "In our tests r²SCAN made most magnetic metals' net moments too large, a few by over half. A weak moment can be several times too large, and even a large one may not be real."], "caution": "Some of these results are doubtful; see the notes after them.", "structure": {"cell": {"a": 10.21, "b": 10.104, "c": 10.748}, "sites": [["La", "8l", 0, 0.213, 0.2296], ["La", "8m", 0.3025, 0, 0.3119], ["La", "8n", 0.2856, 0.1843, 0], ["Mg", "2a", 0, 0, 0], ["Mg", "2c", 0.5, 0.5, 0], ["Fe", "4g", 0, 0.3803, 0], ["Fe", "4j", 0.5, 0, 0.1076]], "relaxed_in": "r²SCAN", "starting_structure": "a calculated one from the Alexandria database"}, "values": {"magnetic_order": "ferrimagnetic", "kind_of_order_is_decided_in_this_method": true, "net_moment_μB_per_formula_unit": 0.39, "magnetisation_T": 0.017, "site_moments_μB": {"La2": -0.06, "La3": 0.15, "Mg1": -0.08, "Mg2": 0.04, "Fe1": 2.63, "Fe2": -2.53}, "spin_polarisation_at_fermi_level_percent": 0, "list_of_orders": [{"order": "the ground state's order (spins opposed in none of the Fe2–Fe2 pairs at 2.29 Å, all of the Fe1–Fe2 pairs at 4.30 Å and all at 6.58 Å)", "energy_meV_per_magnetic_atom": -42}, {"order": "spins opposed in none of the Fe2–Fe2 pairs at 2.29 Å, all of the Fe1–Fe2 pairs at 4.30 Å and half at 6.58 Å", "energy_meV_per_magnetic_atom": -10.3}, {"order": "spins opposed in none of the Fe2–Fe2 pairs at 2.29 Å, none of the Fe1–Fe2 pairs at 4.30 Å and half at 6.58 Å", "energy_meV_per_magnetic_atom": -5.3}, {"order": "parallel spins", "energy_meV_per_magnetic_atom": 0}, {"order": "spins opposed in all of the Fe2–Fe2 pairs at 2.29 Å, all of the Fe1–Fe2 pairs at 4.30 Å and half at 6.58 Å", "energy_meV_per_magnetic_atom": 114}]}, "ground_state": {"method": "r²SCAN", "program": "dft", "energy_above_hull_meV_per_atom": 103}, "notes_on_the_results": {"notes": ["By their coarse meshes of k-points, the list's energies can be several meV off.", "Spins are parallel out to 2.42 Å, and opposed in all of the Fe1–Fe2 pairs at 4.39 Å.", "This is the lowest state found from 14 collinear starts. The list's distances and energies, per Fe, are from rougher runs with fewer k-points, on the structure relaxed from parallel spins. With the two compared states relaxed and with the full k-points, this state lies 57 meV per Fe below parallel spins. The list leaves out further states, from −3.6 up."]}}